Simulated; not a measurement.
{"formula": "Ti5IrPd4", "space_group": "P4/mmm", "property": "magnetic moments under pressure", "method": {"name": "r²SCAN, from cells of slightly less and more volume with the shape and atoms relaxed, at 0 K", "program": "dft", "known_error": "In our tests of r²SCAN on three strongly magnetic metals, the net moment's fall with pressure was within 12% of the measured one in two of them, but three times too small in YFe₂, and in 29 crystals whose d ln m/d ln V was 1 or more, another meta-GGA found no magnetic order in half, and typically differed by a factor of two in the rest."}, "notes": ["The values leave out spin–orbit coupling.", "The remaining notes are on the crystal's structure and ground state.", "r²SCAN can give a metal moments that are too large, or that the real one lacks, and can choose the wrong order."], "caution": "The crystal's structure or ground state is in some doubt; see the notes after the results.", "structure": {"cell": {"a": 2.853, "c": 18.879}, "sites": [["Ti", "1a", 0, 0, 0], ["Ti", "2g", 0, 0, 0.2021], ["Ti", "2g", 0, 0, 0.4063], ["Ir", "1d", 0.5, 0.5, 0.5], ["Pd", "2h", 0.5, 0.5, 0.1015], ["Pd", "2h", 0.5, 0.5, 0.3035]], "relaxed_in": "r²SCAN", "starting_structure": "a calculated one from the Alexandria database"}, "values": {"log_moment_slope_with_log_volume": 1.05, "hydrostatic_bulk_modulus_GPa": 175}, "ground_state": {"method": "r²SCAN", "program": "dft", "energy_above_hull_meV_per_atom": 27, "magnetic_order": "antiferromagnetic", "kind_of_order_is_decided_in_this_method": false}, "notes_on_the_results": {"notes": ["With 2% less and more volume (steps of 0.02 in ln V), and the shape and atoms relaxed, in the same magnetic order, the pressure changes by +3.67 and −3.34 GPa, which is a bulk modulus of 175 GPa. Each 1% of volume changes a by 0.36% and c by 0.29%.", "The integral of the spin density's size, which is 0.36 μB per atom, changes by −1.99% when squeezed and by +2.21% when stretched, so d ln m/d ln V is 1.05.", "The remaining notes are on the crystal's structure and ground state.", "The magnetic order is undecided, since the lowest states are too close to rank with confidence."]}, "run_times": {"this_property": ["r²SCAN relaxation in a fixed cell, 7 runs (20 atoms, 288 k-points, spin-polarised): from 41 s to 1.9 min (both of those: 3 steps) on 16 vCPUs, summing to 7.5 min."]}}